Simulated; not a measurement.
{"formula": "La5Pd6", "space_group": "Cmmm", "property": "electric field gradients and quadrupole couplings", "method": {"name": "r²SCAN", "program": "our DFT code", "known_error": "In our tests on 74 crystals, 83 quadrupole couplings of various elements lay typically 10% from the measured ones, and within 25% four times in five, though small ones can be far off."}, "notes": ["The gradients are for atoms at rest. Vzz is the tensor's principal value of largest size. A coupling is the size of eQVzz/h, for the isotope's tabulated quadrupole moment Q (Stone, IAEA, INDC(NDS)-0833, 2021). A site's number counts its element's sites in the structure's order."], "caution": "Some of these results are doubtful; see the notes after them.", "structure": {"cell": {"a": 4.355, "b": 31.44, "c": 4.001}, "sites": [["La", "2a", 0, 0, 0], ["La", "4i", 0, 0.3864, 0], ["La", "4j", 0, 0.1994, 0.5], ["Pd", "4i", 0, 0.2823, 0], ["Pd", "4j", 0, 0.0991, 0.5], ["Pd", "4j", 0, 0.4577, 0.5]], "relaxed_in": "r²SCAN", "starting_structure": "a calculated one from the Alexandria database"}, "values": {"sites": {"La1": {"Vzz_1e21_V_per_m2": 4.43, "asymmetry": 0.22, "Vzz_axis": "along b", "isotope": "139La", "quadrupole_coupling_size_MHz": 22.1, "highest_NQR_line_MHz": 4.7}, "La2": {"Vzz_1e21_V_per_m2": -1.2, "asymmetry": 0.39, "Vzz_axis": "along a", "isotope": "139La", "quadrupole_coupling_size_MHz": 5.97, "highest_NQR_line_MHz": 1.26}, "La3": {"Vzz_1e21_V_per_m2": 1.55, "asymmetry": 0.67, "Vzz_axis": "along b (towards a neighbouring Pd)", "isotope": "139La", "quadrupole_coupling_size_MHz": 7.71, "highest_NQR_line_MHz": 1.57}, "Pd1": {"Vzz_1e21_V_per_m2": -8.47, "asymmetry": 0.84, "isotope": "105Pd", "quadrupole_coupling_size_MHz": 135, "highest_NQR_line_MHz": 36.7}, "Pd2": {"Vzz_1e21_V_per_m2": -10.3, "asymmetry": 0.82, "isotope": "105Pd", "quadrupole_coupling_size_MHz": 164, "highest_NQR_line_MHz": 44.6}, "Pd3": {"Vzz_1e21_V_per_m2": 11.4, "asymmetry": 0.19, "isotope": "105Pd", "quadrupole_coupling_size_MHz": 183, "highest_NQR_line_MHz": 54.4}}}, "ground_state": {"method": "r²SCAN", "program": "our DFT code", "energy_above_hull_meV_per_atom": 18, "magnetic_order": "none"}, "notes_on_the_results": {"notes": ["At La2, a coarser mesh of k-points changes the gradient by 14%.", "The gradient at Pd1, Pd2 and Pd3 is what is left of large parts that cancel. In our repeats of gradients over 0.3 × 10²¹ V/m² that passed our other checks, our DFT code's and VASP's sizes differed by over a quarter at 3 of 36 sites of Pd and 12 of 55 of Pt.", "At Pd1, Pd2 and Pd3, a coarser mesh of k-points may change the gradient by up to a quarter, or by 0.04 × 10²¹ V/m² where it is small.", "Where the asymmetry is near 1, Vzz's sign and axis say little."]}, "run_times": {"this_property": ["Our DFT code, r²SCAN single point with electric field gradients (11 atoms, 720 k-points): 18 s on 16 vCPUs (AMD EPYC).", "Our DFT code, r²SCAN single point with electric field gradients (11 atoms, 336 k-points): 41 s on 4 vCPUs (AMD EPYC).", "Together these used 7.5 vCPU-minutes."]}}